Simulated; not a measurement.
{"formula": "NaZnUN3", "space_group": "P2_1/m", "property": "electric field gradients and quadrupole couplings", "method": {"name": "r²SCAN", "program": "dft", "known_error": "In our tests on 74 crystals, 83 quadrupole couplings of various elements lay typically 10% from the measured ones, and within 25% four times in five, though small ones can be far off."}, "notes": ["The gradients are for atoms at rest. Vzz is the tensor's principal value of largest size. A coupling is the size of eQVzz/h, for the isotope's tabulated quadrupole moment Q (Stone, IAEA, INDC(NDS)-0833, 2021). A site's number counts its element's sites in the structure's order. The gradients are calculated with harder PAW data than usual, which can change the gradients at elements other than U by about a tenth.", "Spin–orbit coupling is left out, which can move the gradients at and beside U. In our tests it moved some heavy elements' by next to nothing, and Bi's in Bi₂Se₃ by over half.", "The remaining notes are on the crystal's structure and ground state.", "One of its competing phases is an azide, and r²SCAN makes azides too stable beside N₂. So an azide can seem stable though the real one would release energy by giving off N₂.", "In our tests against measurement, r²SCAN bound U₂N₃ too strongly, by 0.12 to 0.15 eV per atom, though it had UN's formation energy right.", "The gap in r²SCAN is typically 20 to 30% too narrow, by our tests.", "With spin–orbit coupling a gap in r²SCAN is usually too narrow, so it needn't be nearer the real one than the gap without."], "caution": "Some of these results are doubtful; see the notes after them.", "structure": {"cell": {"a": 5.914, "b": 3.532, "c": 8.237, "beta": 100.84}, "sites": [["Na", "2e", 0.1178, 0.25, 0.1816], ["Zn", "2e", 0.8199, 0.25, 0.4635], ["U", "2e", 0.3814, 0.25, 0.8198], ["N", "2e", 0.0567, 0.25, 0.6633], ["N", "2e", 0.5256, 0.25, 0.3057], ["N", "2e", 0.6881, 0.25, 0.0203]], "relaxed_in": "r²SCAN", "starting_structure": "a calculated one from the Alexandria database"}, "values": {"sites": {"Na": {"Vzz_1e21_V_per_m2": -1.0, "asymmetry": 0.37, "isotope": "23Na", "quadrupole_coupling_size_MHz": 2.53, "highest_NQR_line_MHz": 1.29}, "Zn": {"Vzz_1e21_V_per_m2": -12.8, "asymmetry": 0.27, "isotope": "67Zn", "quadrupole_coupling_size_MHz": 37.8, "highest_NQR_line_MHz": 11.2}, "U": {"Vzz_1e21_V_per_m2": 69.3, "asymmetry": 0.55, "Vzz_axis": "at 64° to its shortest bond (to N)"}, "N1": {"Vzz_1e21_V_per_m2": -0.38, "asymmetry": 0.67, "isotope": "14N", "quadrupole_coupling_size_MHz": 0.187, "highest_NQR_line_MHz": 0.171}, "N2": {"Vzz_1e21_V_per_m2": -2.14, "asymmetry": 0.89, "isotope": "14N", "quadrupole_coupling_size_MHz": 1.06, "highest_NQR_line_MHz": 1.03}, "N3": {"Vzz_1e21_V_per_m2": 1.16, "asymmetry": 0.19, "isotope": "14N", "quadrupole_coupling_size_MHz": 0.574, "highest_NQR_line_MHz": 0.457}}}, "ground_state": {"method": "r²SCAN", "program": "dft", "energy_above_hull_meV_per_atom": 40, "magnetic_order": "none"}, "notes_on_the_results": {"notes": ["Where the asymmetry is near 1, Vzz's sign and axis say little."]}, "run_times": {"this_property": ["r²SCAN single point with electric field gradients (12 atoms, 240 k-points, 800 eV cutoff): 1.9 min on 4 vCPUs (Intel Xeon)."]}}